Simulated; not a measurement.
{"material": "amorphous Si₈₅Mg₉Al₆ oxide", "family": "silicate glasses and oxynitrides", "design": {"base": "Si", "second": "Mg", "second_percent": 9, "third": "Al", "third_percent": 6, "fourth": null, "fourth_percent": 0, "nitrogen": 0}, "nominal_atomic_percent": {"Al": 2.08, "Mg": 3.12, "O": 65.28, "Si": 29.51}, "method": "One cell of this glass, which learned potentials quenched from the melt and DFT then relaxed. One cell's values scatter about the glass's. Springs kept the hot anions from pairing. So fast a quench leaves more disorder than a real glass has, and the composition may really crystallise or unmix. VASP then calculated the cells in r²SCAN+rVV10 at one k-point, without spin. A cell counts as relaxed if no force is over 0.15 eV/Å. A learned potential proposes how the ions follow a strain or a field, and directions in which it slides are pinned. That can leave one cell's modulus a fifth too high. The moduli are Voigt's averages, an upper bound. Neighbours are counted within 1.32 times the cation's usual distance to its three nearest anions, and their means are over the cations. The mean bond length averages each kind of bond's median. The formation energy is from the elements' crystals and molecules, whose runs had their own cutoff and k-meshes, with no correction. The electrons' responses are plain r²SCAN's. The spectrum is of independent electrons on a finer mesh, with the empty bands raised by HSE06's shift. Tauc's line is fitted where α is 30,000 to 200,000 per cm, and no gap is given where it ends well below the cells' lowest transitions. The index is at 633 nm, from ε∞ in a finite field, with that spectrum's dispersion.", "check_against_measurements": {"summary": "Against measurements on dense films and bulk glasses of oxides and oxynitrides, this method's mean error, and its root-mean-square error in a change, were: density 1% low and 5% (45 cases); Young's modulus 18% low and 21% (29 cases); index 1% high and 3% (34 cases); dielectric constant κ 3% low and 37% (76 cases); Tauc gap 13% low and 23% (31 cases, and 1 with no value). Over amorphous materials of all sorts, they were 1% high and 2% for 50 bond lengths, and 1% high and 13% for 53 coordination numbers. No formation energy or thermal conductivity was compared.", "properties": {"density": {"bar": "met", "least_change_taken_as_resolved": "12%"}, "Young's modulus": {"bar": "missed, with an error in a change of 21% (23% among films), against a bar of 11% and 64% for predicting no change", "least_change_taken_as_resolved": "26%"}, "refractive index": {"bar": "missed, with an error in a change of 4.1% among films, against a bar of 3.5% and 19% for predicting no change", "least_change_taken_as_resolved": "7%"}, "dielectric constant κ": {"bar": "missed, with an error in a change of 37% (45% among films), against a bar of 15% and 90% for predicting no change", "least_change_taken_as_resolved": "57%"}, "Tauc gap": {"bar": "missed, with an error in a change of 23%, against a bar of 9% and 39% for predicting no change", "least_change_taken_as_resolved": "26%"}, "mean bond length": {"bar": "missed, with an error in a change of 2.7% among films, against a bar of 2% and 22% for predicting no change", "least_change_taken_as_resolved": "4%"}, "mean coordination number": {"bar": "missed, with an error in a change of 13% (15% among films), against a bar of 10% and 69% for predicting no change", "least_change_taken_as_resolved": "17%"}}}, "atoms_in_the_cell": {"Al": 2, "Mg": 3, "O": 64, "Si": 29}, "density_g_per_cm3": 2.232, "youngs_modulus_gpa": 64.54, "mean_coordination": 4.029, "mean_bond_length_angstrom": 1.675, "formation_energy_ev_per_atom": -2.956, "static_dielectric_constant": 4.044, "refractive_index": 1.471, "tauc_gap_ev": 6.973, "bulk_modulus_gpa": 41.427, "shear_modulus_gpa": 26.017, "electronic_dielectric_constant": 2.14, "hse06_gap_between_levels_at_gamma_ev": 5.852, "failures": [], "structure_from_the_learned_potential": {"cubic_cell_side_angstrom": 11.345, "positions_angstrom": {"Al": [[9.659, 2.473, 10.875], [0.24, 4.484, 9.444]], "Mg": [[7.837, 7.518, 1.655], [8.342, 3.573, 2.434], [5.041, 1.428, 1.922]], "O": [[7.23, 3.798, 4.215], [9.286, 6.746, 0.269], [11.077, 5.849, 4.733], [5.038, 7.332, 6.327], [3.617, 8.331, 8.174], [0.82, 0.865, 2.604], [4.903, 9.395, 0.566], [9.157, 10.502, 5.583], [2.825, 10.617, 3.46], [3.521, 9.469, 5.785], [6.667, 6.589, 4.125], [1.09, 7.454, 8.067], [10.569, 11.074, 7.8], [6.427, 10.01, 9.845], [0.117, 5.847, 10.496], [8.095, 1.781, 10.451], [1.472, 1.129, 8.265], [10.329, 8.576, 6.844], [5.801, 7.294, 1.868], [5.081, 7.085, 10.746], [1.596, 9.964, 7.93], [6.764, 0.556, 8.019], [4.763, 4.604, 10.339], [6.066, 5.013, 6.159], [10.009, 3.725, 5.719], [10.402, 5.939, 7.309], [6.444, 0.167, 0.686], [6.061, 6.167, 8.529], [2.74, 2.981, 6.863], [9.258, 3.949, 0.463], [7.093, 2.436, 1.564], [10.606, 1.282, 5.204], [1.367, 4.665, 8.207], [5.732, 9.65, 7.304], [2.323, 8.096, 3.769], [10.716, 3.073, 9.666], [5.695, 2.921, 8.579], [7.992, 1.336, 4.595], [5.405, 2.159, 11.057], [10.303, 1.403, 0.751], [3.255, 2.587, 9.486], [8.524, 5.803, 5.502], [5.452, 1.743, 3.717], [6.147, 2.282, 6.162], [2.122, 5.294, 5.671], [4.189, 1.0, 7.617], [10.124, 2.647, 3.098], [11.26, 8.436, 0.167], [3.227, 7.341, 1.382], [7.99, 5.529, 1.971], [8.273, 9.773, 7.965], [4.865, 8.734, 3.754], [7.238, 5.434, 10.724], [2.109, 8.758, 10.224], [1.666, 5.659, 3.006], [3.837, 5.283, 7.575], [7.564, 9.108, 0.75], [0.867, 3.465, 4.353], [10.101, 7.69, 9.27], [0.439, 10.757, 10.139], [9.7, 0.067, 3.069], [3.266, 0.977, 1.513], [1.619, 10.202, 1.129], [4.119, 6.198, 3.553]], "Si": [[2.48, 4.567, 7.085], [2.176, 0.047, 2.136], [7.106, 5.26, 4.971], [10.597, 7.177, 10.735], [9.317, 0.421, 4.613], [2.77, 6.825, 2.871], [1.132, 5.067, 4.424], [6.935, 1.672, 0.178], [6.799, 10.321, 8.321], [4.667, 7.819, 0.758], [0.653, 11.118, 8.559], [1.02, 9.585, 11.132], [10.617, 1.179, 2.271], [8.455, 5.316, 0.444], [10.009, 5.345, 5.847], [5.802, 5.809, 10.082], [2.879, 1.88, 8.049], [5.698, 1.663, 7.554], [10.778, 2.776, 4.639], [4.754, 3.06, 9.89], [6.408, 9.975, 0.129], [6.615, 2.211, 4.629], [5.364, 7.216, 3.454], [5.23, 5.95, 7.162], [3.359, 9.302, 4.182], [9.584, 10.011, 7.065], [2.108, 8.601, 8.613], [10.826, 7.426, 7.851], [4.483, 8.758, 6.879]]}}, "structure_relaxed_by_dft": {"cubic_cell_side_angstrom": 11.35, "positions_angstrom": {"Al": [[9.666, 2.47, 10.881], [0.288, 4.47, 9.496]], "Mg": [[7.835, 7.514, 1.663], [8.343, 3.576, 2.424], [5.058, 1.44, 1.916]], "O": [[7.24, 3.795, 4.216], [9.285, 6.745, 0.261], [11.066, 5.847, 4.71], [5.037, 7.334, 6.323], [3.622, 8.332, 8.181], [0.827, 0.868, 2.598], [4.902, 9.409, 0.57], [9.161, 10.506, 5.589], [2.827, 10.621, 3.457], [3.539, 9.483, 5.787], [6.664, 6.584, 4.118], [1.098, 7.451, 8.071], [10.574, 11.076, 7.805], [6.436, 10.007, 9.857], [0.128, 5.846, 10.518], [8.103, 1.784, 10.452], [1.476, 1.127, 8.281], [10.34, 8.581, 6.848], [5.795, 7.288, 1.858], [5.07, 7.102, 10.743], [1.596, 9.965, 7.94], [6.76, 0.554, 8.034], [4.755, 4.616, 10.34], [6.066, 5.011, 6.156], [10.018, 3.727, 5.718], [10.41, 5.948, 7.294], [6.437, 0.174, 0.675], [6.058, 6.172, 8.528], [2.72, 2.987, 6.863], [9.241, 3.944, 0.453], [7.085, 2.436, 1.565], [10.626, 1.281, 5.207], [1.366, 4.682, 8.224], [5.739, 9.648, 7.317], [2.326, 8.096, 3.79], [10.759, 3.062, 9.7], [5.698, 2.93, 8.578], [8.008, 1.342, 4.605], [5.41, 2.17, 11.053], [10.291, 1.401, 0.757], [3.254, 2.605, 9.482], [8.523, 5.805, 5.498], [5.467, 1.741, 3.715], [6.16, 2.279, 6.166], [2.099, 5.308, 5.679], [4.189, 1.01, 7.622], [10.126, 2.645, 3.1], [11.265, 8.437, 0.174], [3.221, 7.357, 1.387], [7.996, 5.53, 1.976], [8.278, 9.776, 7.969], [4.863, 8.734, 3.744], [7.226, 5.449, 10.737], [2.111, 8.757, 10.236], [1.66, 5.664, 3.0], [3.837, 5.28, 7.569], [7.564, 9.118, 0.774], [0.869, 3.466, 4.349], [10.117, 7.684, 9.275], [0.439, 10.754, 10.145], [9.716, 0.069, 3.08], [3.283, 0.974, 1.507], [1.625, 10.207, 1.131], [4.116, 6.196, 3.55]], "Si": [[2.469, 4.576, 7.089], [2.186, 0.049, 2.132], [7.106, 5.261, 4.97], [10.606, 7.177, 10.744], [9.331, 0.425, 4.625], [2.764, 6.831, 2.875], [1.126, 5.073, 4.417], [6.937, 1.674, 0.169], [6.804, 10.321, 8.333], [4.66, 7.83, 0.754], [0.653, 11.121, 8.566], [1.022, 9.586, 11.143], [10.627, 1.18, 2.273], [8.45, 5.32, 0.44], [10.01, 5.349, 5.841], [5.794, 5.825, 10.084], [2.873, 1.887, 8.049], [5.703, 1.665, 7.557], [10.788, 2.778, 4.64], [4.755, 3.072, 9.889], [6.411, 9.981, 0.136], [6.627, 2.212, 4.633], [5.362, 7.213, 3.446], [5.228, 5.949, 7.159], [3.361, 9.309, 4.186], [9.59, 10.01, 7.072], [2.112, 8.599, 8.621], [10.84, 7.424, 7.851], [4.488, 8.76, 6.886]]}}, "run_times": ["melt and quench on the learned potential PET-MAD-S 1.6 (with VASP's single points, to correct its pressure), 6 runs (98 to 101 atoms): 2,802 to 8,162 s each on 4 vCPUs (AMD EPYC, Intel Xeon).", "r²SCAN+rVV10 relaxation in VASP, 6 runs (98 to 101 atoms): 213 to 721 s each on 16 vCPUs (AMD EPYC, Intel Xeon).", "r²SCAN response to a field in VASP, 4 runs (98 to 101 atoms): 830 to 1,551 s each on 16 vCPUs (AMD EPYC, Intel Xeon).", "r²SCAN response to a field in VASP (again, by damped steps, as the Born charges had missed their sum rule), 3 runs (98 to 101 atoms): 1,758 to 3,102 s each on 16 vCPUs (AMD EPYC).", "r²SCAN+rVV10 force constants in VASP, 4 runs (98 to 101 atoms): 438 to 857 s each on 16 vCPUs (AMD EPYC, Intel Xeon).", "r²SCAN+rVV10 elastic constants in VASP, 6 runs (98 to 101 atoms): 846 to 1,231 s each on 16 vCPUs (AMD EPYC).", "HSE06 levels in VASP, 4 runs (98 to 101 atoms): 142 to 183 s each on 16 vCPUs (AMD EPYC, Intel Xeon).", "r²SCAN optical spectrum in VASP, 4 runs (98 to 101 atoms): 444 to 1,250 s each on 16 vCPUs (AMD EPYC)."]}